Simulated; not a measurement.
{"formula": "SrCaAg2As2", "space_group": "P-3m1", "property": "dielectric response", "method": {"name": "r²SCAN perturbation theory, at 0 K", "program": "dft", "known_error": "In our tests against measurements, in r²SCAN, electronic permittivities were typically 5% off (81 crystals)."}, "caution": "Some of these results are doubtful; see the notes after them.", "structure": {"cell": {"a": 4.499, "c": 8.063}, "sites": [["Sr", "1a", 0, 0, 0], ["Ca", "1b", 0, 0, 0.5], ["Ag", "2d", "1/3", "2/3", 0.2707], ["As", "2d", "1/3", "2/3", 0.7408]], "relaxed_in": "r²SCAN", "starting_structure": "a calculated one from the Open Quantum Materials Database"}, "values": {"static_permittivity": null, "electronic_permittivity": null, "ionic_permittivity": null, "refractive_index": null, "principal_refractive_indices": null, "birefringence": null, "reflectance_below_the_gap": null, "electronic_polarisability_Å3_per_formula_unit": null, "static_permittivity_tensor": null, "electronic_permittivity_tensor": null, "born_charges_e": null, "infrared_active_frequencies_cm-1": null, "permittivity_that_each_adds": null, "other_optical_frequencies_cm-1": null, "highest_polar_longitudinal_frequency_cm-1": null}, "ground_state": {"method": "r²SCAN", "program": "dft", "energy_above_hull_meV_per_atom": 19, "magnetic_order": "none"}, "notes_on_the_results": {"notes": ["The numbers that follow are only as calculated, and are too unsure to count as results. In r²SCAN the gap is only 0.10 eV, just under our limit of 0.1 eV, below which the response to a field may not be converged.", "Electronic permittivity ε∞, with the ions held: 20.41 in the plane of a and b and 9.63 along c, with a mean of 16.82. Well below the gap and above the vibrations, the mean gives a refractive index of 4.101, and the birefringence is 1.415, with the lower index for a field along c. The least direct gap is only 0.10 eV in r²SCAN, whose gaps are usually too narrow, so the electronic permittivity and the figures that grow with it may be too large. In our tests r²SCAN's ε∞ was 7% above measurement in GaAs, but 29% in Cu₂O, whose band edge has d states.", "Born charges in e, as means over directions: Sr +2.57 (principal values +2.33, +2.33 and +3.07), Ca +2.42, Ag +0.93 (principal values +0.29, +1.25 and +1.25), As −3.43 (principal values −3.64, −3.64 and −3.00).", "Static permittivity, with the ions free and the cell held: 29.1 in the plane of a and b and 62.1 along c, with a mean of 40.1. Of the 23.3 that the ions add to the mean permittivity, 15.5 comes from the vibration at 37 cm⁻¹ (kinetic energy 61% As and 38% Ag), 2.73 from that at 178 cm⁻¹ (63% As and 36% Ag) and 2.30 from that at 140 cm⁻¹ (85% Ca and 10% Ag). The polar vibrations' mean frequency, weighted by what each adds and taken over inverse squares, is 44 cm⁻¹.", "Optical vibrations at Γ, without the longitudinal shift, in cm⁻¹: 37*, 66 (×2), 69, 94* (×2), 106, 124*, 140* (×2), 178* (×2), 184 (×2), 208*. Those marked * are infrared-active. The lowest optical vibration's kinetic energy is 61% As and 38% Ag, and the highest one's 82% Ca and 17% Sr. With the field that a long polar wave brings, the highest frequency in any direction is 217 cm⁻¹, and that vibration's kinetic energy is 89% Ca.", "The remaining notes are on the crystal's structure and ground state.", "In r²SCAN, a gap as narrow as this crystal's is often half the real one, or less."]}, "run_times": {"this_property": ["r²SCAN DFPT Γ-point phonons, permittivity and Born charges with their ground state (6 atoms, 375 k-points, 1,215-point k-mesh for the density and further k-points of its own for the field's response): 87 s on 16 vCPUs (AMD EPYC).", "r²SCAN DFPT Γ-point phonons with their ground state (6 atoms, 1,352 k-points): 52 s on 16 vCPUs (AMD EPYC).", "Together these used 37 vCPU-minutes."]}}